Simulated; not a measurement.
{"formula": "K2V3O8", "space_group": "P4bm", "property": "dielectric response", "method": {"name": "r²SCAN+U (U = 1 eV on V) finite displacements for the vibrations and the Born charges, by forces and Berry phases, and HSE06 perturbation theory for the electronic permittivity, at 0 K, in its magnetic order", "program": "dft", "known_error": "In our tests of this method on magnetic insulators in which HSE06 gave a value, most of them with a U, the electronic permittivity was typically 5% from the measured one (12 crystals, whose mean errors reached 10%), and the static one typically 7% (15, many measured at room temperature, whose mean errors reached 21%)."}, "notes": ["Perturbation theory here doesn't take r²SCAN with spin, so the electronic permittivity is HSE06's, on the same structure.", "The indices and the reflectance, at normal incidence, hold well below the gap and above the vibrations, and the polarisability is by Clausius and Mossotti's relation. A single permittivity is a mean over directions, and the single index and the reflectance follow from the mean electronic permittivity. The principal indices are listed lowest first, and the birefringence is their spread.", "Tensors have x along a and y in the plane of a and b, and a Born tensor is that of the atom at its site's listed position, with a row for each direction of the field. An element's sites are numbered in the structure's order.", "The listed frequencies are harmonic, at Γ and transverse, with each degenerate set given once. Stability away from Γ wasn't calculated.", "The static permittivity is for a cell that keeps its shape, so it leaves out any part from a piezoelectric strain.", "The remaining notes are on the crystal's structure and ground state.", "r²SCAN+U can choose the wrong magnetic order, or give one to a crystal that really has none.", "A U can give moments to a compound with one d electron that really has none, as it does the metal SrVO₃, and VO₂, whose ions really pair."], "caution": "The crystal's structure or ground state is in some doubt; see the notes after the results.", "structure": {"cell": {"a": 8.872, "c": 5.282}, "sites": [["K", "4c", 0.1691, 0.6691, 0], ["V", "2a", 0, 0, 0.461], ["V", "4c", 0.3659, 0.8659, 0.4685], ["O", "2a", 0, 0, 0.7639], ["O", "2b", 0.5, 0, 0.3465], ["O", "4c", 0.3693, 0.8693, 0.7777], ["O", "8d", 0.0866, 0.1921, 0.3533]], "relaxed_in": "r²SCAN+U (U = 1 eV on V)", "starting_structure": "a calculated one from the Materials Project"}, "values": {"static_permittivity": 8.76, "electronic_permittivity": 3.15, "ionic_permittivity": 5.61, "refractive_index": 1.77, "principal_refractive_indices": [1.628, 1.843, 1.843], "birefringence": 0.215, "reflectance_below_the_gap": 0.078, "electronic_polarisability_Å3_per_formula_unit": 20.7, "static_permittivity_tensor": [[10.5, 0, 0], [0, 10.5, 0], [0, 0, 5.32]], "electronic_permittivity_tensor": [[3.4, 0, 0], [0, 3.4, 0], [0, 0, 2.65]], "born_charges_e": [{"site": "K", "mean": 1.23, "tensor": [[1.14, 0.14, 0.01], [0.14, 1.14, 0.01], [0.02, 0.02, 1.4]]}, {"site": "V1", "mean": 3.66, "tensor": [[4.37, -0.08, 0], [0.08, 4.37, 0], [0, 0, 2.22]]}, {"site": "V2", "mean": 3.76, "tensor": [[4.27, 0.14, -0.04], [0.14, 4.27, -0.04], [0.09, 0.09, 2.73]]}, {"site": "O1", "mean": -1.17, "tensor": [[-0.9, -0.03, 0], [0.03, -0.9, 0], [0, 0, -1.71]]}, {"site": "O2", "mean": -2.23, "tensor": [[-2.86, -2.26, 0], [-2.26, -2.86, 0], [0, 0, -0.96]]}, {"site": "O3", "mean": -1.18, "tensor": [[-0.68, -0.14, -0.14], [-0.14, -0.68, -0.14], [-0.02, -0.02, -2.16]]}, {"site": "O4", "mean": -1.97, "tensor": [[-1.22, -1.06, -0.22], [-0.9, -3.81, -0.51], [-0.04, -0.27, -0.87]]}], "infrared_active_frequencies_cm-1": [42, 84, 100, 102, 118, 123, 130, 134, 166, 177, 188, 189, 227, 230, 267, 299, 338, 352, 360, 369, 435, 461, 463, 533, 755, 819, 876, 903, 948, 958, 1009], "permittivity_that_each_adds": [2.44, 0.13, 0.14, 0.01, 0.02, 0.48, 0.01, 0.35, 0.09, 0.05, 0.03, 0.0, 0.02, 0.0, 0.0, 0.0, 0.04, 0.0, 0.09, 0.24, 0.43, 0.04, 0.0, 0.01, 0.47, 0.42, 0.0, 0.01, 0.0, 0.04, 0.05], "other_optical_frequencies_cm-1": [44, 61, 82, 96, 108, 116, 137, 144, 174, 187, 295, 327, 339, 340, 352, 352, 408, 435, 540, 792, 868, 942, 956, 1005], "highest_polar_longitudinal_frequency_cm-1": 1050}, "measured": ["The measured highest Raman-active phonon that isn't an LO mode is 972 cm⁻¹, by Raman scattering, on a single crystal (Choi et al., arXiv:1204.6210, 2012).", "A measured frequency includes anharmonicity, which a harmonic one leaves out, and a mode that the measurement doesn't see can lie higher.", "Measured: highest zone-centre phonon 972 cm⁻¹ (fresnoite, single crystal, polarised Raman scattering)."], "ground_state": {"method": "r²SCAN+U", "program": "dft", "energy_above_hull_meV_per_atom": 0, "magnetic_order": "ferromagnetic", "kind_of_order_is_decided_in_this_method": false}, "notes_on_the_results": {"notes": ["Of the 5.61 that the ions add to the mean permittivity, 2.44 comes from the vibration at 42 cm⁻¹ (kinetic energy 65% K, 25% O and 10% V), 0.48 from that at 123 cm⁻¹ (78% K and 13% O) and 0.47 from that at 755 cm⁻¹ (75% O and 25% V). The polar vibrations' mean frequency, weighted by what each adds and taken over inverse squares, is 62 cm⁻¹.", "The lowest optical vibration's kinetic energy is 65% K, 25% O and 10% V, and the highest one's 75% O and 25% V.", "For comparison, the crystal was relaxed again and calculated wholly in PBEsol, with a U of 2.4 eV on V. Its volume there is 0.3% larger. Its gap on the k-mesh is then 1.59 eV. That gives a mean electronic permittivity of 3.68 and a static one of 11.0, with the lowest vibration at 34 cm⁻¹. That relaxation, and any run in PBEsol with phonons or Berry phases, count in this record's times, but not in its values.", "The remaining notes are on the crystal's structure and ground state.", "The magnetic order is undecided, since the lowest states are too close to rank with confidence."]}, "run_times": {"this_property": ["r²SCAN+U finite-difference Γ-point phonons with their ground state (26 atoms, 45 k-points, spin-polarised): 5.9 min on 16 vCPUs (AMD EPYC).", "r²SCAN+U single point with Berry-phase polarisation, 12 runs (26 atoms, 96 k-points, spin-polarised): 56 s to 5.3 min each on 4 vCPUs, summing to 35 min.", "r²SCAN+U single point with Berry-phase polarisation, 6 runs (26 atoms, 96 k-points, spin-polarised): 4 to 5 s each on one H100 GPU, summing to 29 s.", "r²SCAN+U single point with Berry-phase polarisation, 10 runs (26 atoms, 96 k-points, spin-polarised): 24 to 61 s each on 16 vCPUs, summing to 6.5 min.", "HSE06 single point (26 atoms, 12 k-points, spin-polarised): 3.0 min on 16 vCPUs (AMD EPYC).", "HSE06 DFPT permittivity and Born charges with their ground state (26 atoms, 12 k-points, further k-points of its own for the field's response, spin-polarised): 4.4 min on 32 vCPUs (AMD EPYC).", "PBEsol+U single point, 3 runs (26 atoms, spin-polarised): from 21 s (24 k-points) to 48 s (90 k-points) on 4 vCPUs (Intel Xeon), summing to 92 s.", "PBEsol+U search for the lowest filling of the orbitals (26 atoms, 8 k-points, spin-polarised, light settings): 18 s on 4 vCPUs (Intel Xeon 6975P-C).", "PBEsol+U relaxation (26 atoms, 24 k-points, spin-polarised, 6 steps): 94 s on 4 vCPUs (Intel Xeon Platinum 8259CL).", "PBEsol+U single point with band energies (26 atoms, 90 k-points, bands at 27 k-points, spin-polarised): 22 s on 16 vCPUs (AMD EPYC).", "PBEsol+U single point with band energies (26 atoms, 90 k-points, bands at 19 k-points, spin-polarised): 74 s on 4 vCPUs (Intel Xeon 6975P-C).", "PBEsol+U DFPT Γ-point phonons, permittivity and Born charges with their ground state (26 atoms, 45 k-points, further k-points of its own for the field's response, spin-polarised): 7.5 min on 4 vCPUs (AMD EPYC 9R45).", "PBEsol+U DFPT Γ-point phonons with their ground state (26 atoms, 144 k-points, spin-polarised): 6.7 min on 16 vCPUs (AMD EPYC).", "Together these used 11 vCPU-hours and 29 s of an H100."]}}